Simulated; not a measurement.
{"formula": "KCeS2", "space_group": "R-3m", "property": "refractive index and optical absorption", "method": {"name": "r²SCAN+rVV10 by independent particles, moved to HSE06's gap, without excitons, local fields, phonons or spin–orbit coupling", "program": "dft", "known_error": "We have no test on magnets, and in our tests on 54 other crystals with direct gaps over 1.2 eV, it missed the refractive index measured below the gap by 3% on average."}, "notes": ["Spin–orbit coupling, which is left out, splits a partly filled f shell, and may change the gap and this spectrum markedly.", "The onsets share the error of HSE06's gap. We have no test on such magnets, and in our tests on 44 magnetic insulators of 3d metals HSE06 missed the measured gap by 0.7 eV on average.", "Coordinates of k are in the reciprocal axes of the conventional cell.", "The remaining notes are on the crystal's structure and ground state.", "r²SCAN leaves the 4f electron of trivalent Ce at the Fermi level, which can make an insulator a metal. A partly filled 4f shell has several states in r²SCAN, and a calculation can end in one that is up to 0.1 eV per atom above the lowest.", "r²SCAN+rVV10 can choose the wrong magnetic order, or give one to a crystal that really has none."], "caution": "Some of these results are doubtful; see the notes after them.", "structure": {"cell": {"a": 4.219, "c": 21.747}, "sites": [["K", "3a", 0, 0, 0], ["Ce", "3b", 0, 0, 0.5], ["S", "6c", 0, 0, 0.2368]], "relaxed_in": "r²SCAN+rVV10", "starting_structure": "a calculated one from the Materials Project"}, "values": {"refractive_index_at_long_wavelengths": 2.01, "electronic_permittivity": 4.05, "refractive_index_at_589_nm": 2.08, "refractive_index_at_589_nm_by_polarisation": {"across c": 2.12, "along c": 1.99}, "birefringence_at_long_wavelengths": 0.11, "birefringence_at_589_nm": 0.133, "abbe_number": 19, "onset_of_direct_absorption_at_1_per_μm_eV": 2.97, "onset_above_band_gap_eV": 0.02, "onset_of_direct_absorption_at_10_per_μm_eV": 5.42, "direct_absorption_at_589_nm_per_μm": 0, "efficiency_of_an_ideal_solar_cell_0.5_μm_thick_by_direct_absorption_percent": 4.4}, "ground_state": {"method": "r²SCAN+rVV10", "program": "dft", "energy_above_hull_meV_per_atom": 0, "magnetic_order": "ferromagnetic", "kind_of_order_is_decided_in_this_method": false}, "notes_on_the_results": {"notes": ["Every transition is moved up by 2.15 eV, which makes the least direct gap 2.97 eV, as in HSE06. That is also its band gap, to within 0.02 eV.", "The transition across r²SCAN+rVV10's least direct gap, at the zone-boundary point k = (0, 0.5, 1), is weak: its Kane energy 2|p|²/m is 0.05 eV, as a mean over polarisations (0.06 across c and 0.02 along c). The first transition at that point whose mean Kane energy is 1 eV or more lies 2.39 eV higher.", "The polarisations' onsets lie close together: their spread, from where one reaches 1 per μm to where all do, is 0.03 eV.", "Up to 10 eV, the mean ε₂, smoothed, has peaks of 0.65 at 3.1 eV, 5.9 at 6.2 eV and 7.5 at 9.0 eV.", "Sunlight (AM1.5G) offers 2.1 mA/cm² above the band gap of 2.95 eV, of which a film 500 nm thick on a mirror, with no reflection at its front, absorbs 1.8. With only the radiative loss of a perfect absorber with that gap, a film's efficiency would be 4.4%. That is as uncertain as the absorption near the edge.", "The shift exceeds the gap that it corrects, so the strength of the absorption near the edge is uncertain. Where that absorption is strong, the index is uncertain too, even at long wavelengths. In a magnet one shift for all transitions is crude, and those within an ion's own shell, which colour many such crystals, are missing. r²SCAN+rVV10 misplaces the f levels of Ce, so the transitions from or to them are unreliable.", "The remaining notes are on the crystal's structure and ground state.", "The magnetic order is undecided, since the lowest states are too close to rank with confidence.", "The gap depends on the order: in r²SCAN+rVV10 and on the same k-points, another state, with opposed spins and no net moment, has a gap that is 0.07 eV wider.", "Beside the open 4f shell of trivalent Ce, the gap in r²SCAN+rVV10 usually opens at the 4f levels, and one of this size was typically a third of HSE06's in our tests."]}, "run_times": {"this_property": ["HSE06 single point with band energies (4 atoms, 64 k-points, bands at 3 k-points, spin-polarised): 35 s on 16 vCPUs (AMD EPYC).", "r²SCAN+rVV10 single point with independent-particle optics, 2 runs (4 atoms, 512 k-points, spin-polarised): 35 s (1 k-point for the optics, 19 empty bands) and 2.1 min (33 empty bands) on 4 vCPUs (AMD EPYC).", "Together these used 20 vCPU-minutes."]}}